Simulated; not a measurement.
{"formula": "Gd3ZrO", "space_group": "Pm-3m", "property": "Bader charges", "method": {"name": "r²SCAN, with Bader's analysis of the density", "program": "our DFT code", "known_error": "In our tests on over 100 crystals, our DFT code's and VASP's mean charges of an element differed by 0.01 e in the median, and by about 0.3 e at most, in perchlorates, where our DFT code's match a calculation with all the electrons."}, "notes": ["Sites are numbered by element in the order of the structure's list, and are given only where an element's atoms differ by 0.05 e or more.", "A range is over the atoms of one site, which the magnetic order or its distortion makes unlike.", "A Bader charge is not an oxidation state: in a salt it's usually smaller, and in an alloy it also counts how the atoms share the space.", "Our own script averages the atoms' charges, and gives any maximum of the density on a bond between two like atoms of a non-metal or metalloid to those atoms.", "Electrons between the atoms, as in an electride, count as an atom's unless the density has a maximum there.", "The remaining notes are on the crystal's structure and ground state.", "r²SCAN can give a metal moments that are too large, or that the real one lacks, and can choose the wrong order."], "caution": "The crystal's structure or ground state is in some doubt; see the notes after the results.", "values": {"mean_charges_e": {"Gd": 0.82, "Zr": -0.96, "O": -1.49}, "charges_of_unlike_sites_e": {"Gd": {"from": 0.8, "to": 0.86}}, "mean_basin_volumes_Å3": {"Gd": 23.2, "Zr": 36.1, "O": 12.5}}, "structure": {"cell": {"a": 4.906}, "sites": [["Gd", "3c", 0, 0.5, 0.5], ["Zr", "1a", 0, 0, 0], ["O", "1b", 0.5, 0.5, 0.5]], "relaxed_in": "r²SCAN", "starting_structure": "a calculated one from the Alexandria database"}, "ground_state": {"method": "r²SCAN", "program": "our DFT code", "energy_above_hull_meV_per_atom": 122, "magnetic_order": "antiferromagnetic"}, "notes_on_the_results": {"notes": ["The remaining notes are on the crystal's structure and ground state.", "In its magnetic order, a distortion strains the crystal by up to 1.0% and shifts atoms by up to 0.06 Å, which is averaged out in the structure that is given."]}, "run_times": {"this_property": ["Our DFT code, r²SCAN single point with Bader charges (10 atoms, 432 k-points, spin-polarised): 39 s on 16 vCPUs (AMD EPYC)."]}}